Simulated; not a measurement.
{"formula": "Sr2ZnAl", "space_group": "R3m", "property": "orbital make-up of the electronic states", "method": {"name": "r²SCAN+rVV10, with Löwdin's projections of the states", "program": "our DFT code", "known_error": "In our tests on 61 crystals, our DFT code and VASP agreed within 0.05 eV on a centre and 1 point on a share nine times in ten, but another choice of orbitals often changes a share by 10 to 60% of itself, and typically moves a centre by 0.1 eV, or by 0.3 for an early metal's d and 0.7 for a metal's p."}, "notes": ["Our DFT code projects the states on free atoms' orbitals, made orthogonal by Löwdin's method, and our own script averages over energy, so counts and shares are approximate."], "caution": "The crystal's structure or ground state is in some doubt; see the notes after the results.", "values": {"filled_shells": null, "shares_at_the_fermi_level_percent": null}, "structure": {"cell": {"a": 4.49, "c": 24.187}, "sites": [["Sr", "3a", 0, 0, 0], ["Sr", "3a", 0, 0, 0.1783], ["Zn", "3a", 0, 0, 0.4219], ["Al", "3a", 0, 0, 0.7566]], "relaxed_in": "r²SCAN+rVV10", "starting_structure": "a calculated one from the Alexandria database"}, "ground_state": {"method": "r²SCAN+rVV10", "program": "our DFT code", "energy_above_hull_meV_per_atom": 18, "magnetic_order": "ferromagnetic", "kind_of_order_is_decided_in_this_method": false}, "notes_on_the_results": {"notes": ["A run for this analysis departs from the ground state's: a moment differs by 0.25 μB. So one of the two isn't converged, or they are in different states. For that reason its figures, which follow, don't count as the crystal's values. Filled states per atom, of the shells that this analysis covers, with their centre, and in brackets their mean energies around the 10% and the 90% mark: Zn 3d, 10.0 electrons at −7.26 eV (−7.42 to −7.16); Al 3p, 3.5 electrons at −1.54 eV (−4.52 to −0.26). Energies are from the Fermi level, and states are counted down to −17 eV. A shell may have gaps between its marks, and a little weight in a distant band can pull either one far out.", "A run for this analysis departs from the ground state's: a moment differs by 0.25 μB. So one of the two isn't converged, or they are in different states. For that reason its figures, which follow, don't count as the crystal's values. States at the Fermi level, per eV and per atom of each element: Sr 4d 0.824, Zn 3d 0.014 and Al 3p 0.947. So the states there are 50% Sr 4d, 29% Al 3p and 21% in other orbitals. The d shell of Sr is wide enough to take in part of its neighbours' states, so its share can be too high. All the states, of both spins, per eV and atom: 0.830 at the Fermi level. Below it they average 0.793 over 0.3 eV and 0.637 over 1.5 eV, and above it 0.845 and 0.798. Within 1.5 eV of the Fermi level, and averaged over about 0.1 eV, that density is highest (0.91) at the upper end of that range. It is lowest (0.42) at −1.35 eV.", "The remaining notes are on the crystal's structure and ground state.", "The magnetic order is undecided, since no order with opposed spins was tried. DFT often gives a metal weak moments that the real one lacks, so this one's may not be real."]}, "run_times": {"this_property": ["Our DFT code, r²SCAN+rVV10 single point with density of states, 4 runs (4 atoms, 17×17×17 k-mesh for the density of states, spin-polarised): from 93 s (9×9×9 k-mesh) to 2.9 min (14×14×14 k-mesh) on 16 vCPUs (AMD EPYC), summing to 8.7 min.", "Of these, the runs added for the analysis of the shells (methods run: r²SCAN+rVV10) used 72 vCPU-minutes.", "Of these, the runs added for the analysis of the Fermi level (methods run: r²SCAN+rVV10) used 66 vCPU-minutes.", "A calculation may also rest on runs that weren't added for it."]}}